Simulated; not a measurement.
{"formula": "Na2PuZrTe4", "space_group": "P2/m", "property": "electric field gradients and quadrupole couplings", "method": {"name": "r²SCAN+rVV10", "program": "dft", "known_error": "In our tests on 74 crystals, none a known magnet or with a U, 83 quadrupole couplings lay typically 10% from the measured ones, but small ones can be far off, and in four salts with nearly degenerate d orbitals Fe's Mössbauer splittings were mostly 1.6 to 3 times too large."}, "notes": ["The gradients are for atoms at rest. Vzz is the tensor's principal value of largest size. A coupling is the size of eQVzz/h, for the isotope's tabulated quadrupole moment Q (Stone, IAEA, INDC(NDS)-0833, 2021). A site's number counts its element's sites in the structure's order.", "Spin–orbit coupling is left out, which can move the gradients at and beside Pu and Te. In our tests it moved some heavy elements' by next to nothing, and Bi's in Bi₂Se₃ by over half.", "The gradients are those of the magnetic state, whose order, uneven filling of the orbitals or slight distortion can give a site a gradient or an asymmetry that the structure's symmetry forbids. Where it makes a site's atoms differ, the largest is given. An NQR line leaves out the hyperfine field of that order, which would split it.", "The remaining notes are on the crystal's structure and ground state.", "A partly filled 5f shell has several states in r²SCAN, and a calculation can end in one that is up to 0.1 eV per atom above the lowest, with another gap and another ranking of the magnetic orders. In our tests, r²SCAN's volumes for metals with moments on plutonium ran from 6% too small to 10% too large.", "The ground state's moments on plutonium are the spins alone, without the orbital moments that spin–orbit coupling brings. The real moments on plutonium, and their order, may be quite different, and in many such metals they vanish.", "DFT can miss strong correlation in the 5f bands of plutonium, so the real states at the Fermi level may be quite different.", "r²SCAN+rVV10 can give a metal moments that are too large, or that the real one lacks, and can choose the wrong order."], "caution": "Some of these results are doubtful; see the notes after them.", "values": {"sites": {"Na1": {"Vzz_1e21_V_per_m2": -0.13, "asymmetry": 0.46, "Vzz_axis": "at 23° to its shortest bond (to Te)", "isotope": "23Na", "quadrupole_coupling_size_MHz": 0.318, "highest_NQR_line_MHz": 0.164}, "Na2": {"Vzz_1e21_V_per_m2": 0.1, "asymmetry": 0.99, "isotope": "23Na", "quadrupole_coupling_size_MHz": 0.246, "highest_NQR_line_MHz": 0.142}, "Pu": {"Vzz_1e21_V_per_m2": null}, "Zr": {"Vzz_1e21_V_per_m2": -2.68, "asymmetry": 0.33, "isotope": "91Zr", "quadrupole_coupling_size_MHz": 11.4, "highest_NQR_line_MHz": 3.36}, "Te1": {"Vzz_1e21_V_per_m2": 10.2, "asymmetry": 0.06}, "Te2": {"Vzz_1e21_V_per_m2": -11.1, "asymmetry": 0.2}}}, "structure": {"cell": {"a": 7.452, "b": 4.29, "c": 7.918, "beta": 108.01}, "sites": [["Na", "1a", 0, 0, 0], ["Na", "1e", 0.5, 0.5, 0], ["Pu", "1f", 0, 0.5, 0.5], ["Zr", "1g", 0.5, 0, 0.5], ["Te", "2m", 0.2615, 0, 0.7389], ["Te", "2n", 0.2712, 0.5, 0.2704]], "relaxed_in": "r²SCAN+rVV10", "starting_structure": "a calculated one from the Alexandria database"}, "ground_state": {"method": "r²SCAN+rVV10", "program": "dft", "energy_above_hull_meV_per_atom": 19, "magnetic_order": "antiferromagnetic", "kind_of_order_is_decided_in_this_method": false}, "notes_on_the_results": {"notes": ["In 10²¹ V/m², Vzz comes out as −21.0 (asymmetry 0.08) at Pu. That isn't given as a value, since the f shell may be partly filled, and this calculation can't be relied on for which of its orbitals are filled.", "At Zr, Te1 and Te2, a coarser mesh of k-points may change the gradient by up to a quarter, or by 0.04 × 10²¹ V/m² where it is small.", "Where the asymmetry is near 1, Vzz's sign and axis say little.", "The remaining notes are on the crystal's structure and ground state.", "The magnetic order is undecided, since the lowest states are too close to rank with confidence."]}, "run_times": {"this_property": ["r²SCAN+rVV10 single point with electric field gradients, 2 runs (16 atoms, spin-polarised): 3.8 min (216 k-points) and 8.7 min (384 k-points) on 16 vCPUs."]}}